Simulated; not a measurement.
{"material": "amorphous Si₀.₆Ca₀.₄O₁.₆ on GaN", "family": "amorphous insulators on GaN and silicon carbide", "design": {"channel": "GaN", "host": "Si", "guest": "Ca", "share": 0.4, "nitrogen": 0}, "what": "band alignment of amorphous Si₀.₆Ca₀.₄O₁.₆ on GaN(0001)", "method": "The line-up is the mean of 10 stacks in r²SCAN, and the insulator's edges are the median of 6 vibrating cells in dielectric-dependent PBE0. All were quenched with the learned potential PET-MAD. The channel's edges are HSE06's, with spin–orbit coupling. The code is our DFT code, but for the channel's lattice and spin–orbit shift and the permittivity, which are VASP's. The interfaces are abrupt, with no interlayer. A stack has a gap if r²SCAN gives it over 0.3 eV at its one k-point. The others are averaged in, and the barriers are unsound if they are the majority. The optical permittivity is from r²SCAN in VASP.", "check_against_measurements": {"summary": "Barriers for holes were compared with 18 photoemission values from three groups, mostly of simple oxides on GaN. A change of insulator within one group's values was 0.63 eV off, against 1.03 eV for predicting no change, but among the metal oxides alone it was hardly better than predicting no change. Barriers for electrons failed the same check (1.6 eV off, no better than no change), and oxynitrides, the interface's own dipole and the other properties are unchecked.", "properties": {"barrier for holes": {"bar": "missed, with an error in a change of 0.63 eV, where 0.5 was allowed and predicting no change gives 1.03", "least_change_taken_as_resolved": "0.65 eV"}}, "failed": {"barrier for electrons": "an error in a change of 1.63 eV, against a bar of 0.50 and 1.60 for predicting no change"}}, "known_limit": "Against 12 measured cases on GaN and SiC, ten of this method's conduction edges were within about 0.8 eV, as often high as low. MgO's was about 3 eV too low, and that of an oxide of Al and Ti 1.5 eV too high. So a change in the barrier for electrons between insulators was no better than predicting none.", "caveats": ["By our own rule, a cell is partly crystallised if its cations' strongest Bragg peak is over half a perfect crystal's. Glassy ones have 0.15 to 0.4 of it, and some lie between.", "The hybrid's gaps of these glasses can miss those of real films by about 2 eV either way. Silica's is 9.9 eV against a measured 8.9 (Afanas'ev and Stesmans, 2000), and MgO's barriers on GaN are 2.3 eV for holes and 0.1 for electrons, against a measured 1.2 and 2.8 (Supardan and colleagues, 2019)."], "against_photoemission": "This very pair wasn't compared. In the check's SiO₂ on GaN, the barrier for holes is within 0.1 eV of the median of 2 series of measurements (whose values span 1.2 eV). This design may miss by another amount.", "percent_of_stacks_with_a_gap": 100.0, "channel_gap_ev": 3.154, "values": {"electron_barrier_ev": 3.288, "hole_barrier_ev": 1.443, "insulator_gap_ev": 7.885, "density_g_cm3": 2.568, "optical_permittivity": 2.46}, "standard_errors_of_sampling": {"electron_barrier_ev": 0.185, "hole_barrier_ev": 0.193, "insulator_gap_ev": 0.069, "density_g_cm3": 0.016, "optical_permittivity": 0.011}, "partly_crystallised_but_counted_with_the_rest": {"stacks": "0 of 10", "cells_of_the_glass": "0 of 6"}, "definitions": "The barrier for holes is the channel's valence edge less the insulator's, and that for electrons is the insulator's conduction edge less the channel's. By our own rule, the glass's valence edge passes over one filled level for every 20 anions, which in oxides usually puts it 0.2 to 0.7 eV under the highest, and with nitrogen can put it further. Its conduction edge passes over up to as many empty levels that are spread over fewer than ten atoms.", "run_times": ["r²SCAN and HSE06 on the channel's crystal in our DFT code (4 atoms): 11 s on 16 vCPUs (Intel Xeon).", "melt, quench and vibrations of the glass with PET-MAD, 6 runs (117 atoms): 1,856 to 2,880 s each on 4 vCPUs (AMD EPYC).", "r²SCAN relaxation of the glass in our DFT code, 6 runs (117 atoms): 149 to 402 s each on 16 vCPUs (AMD EPYC).", "levels of the glass in our DFT code, once with HSE06 and twice with dielectric-dependent PBE0, 6 runs (117 atoms): 276 to 575 s each on 16 vCPUs (AMD EPYC).", "melt and quench of the insulator on the channel with PET-MAD, 10 runs (294 atoms): 819 to 5,974 s each on 16 vCPUs (AMD EPYC, Intel Xeon).", "r²SCAN relaxation of the stack in our DFT code, 10 runs (384 atoms): 336 to 819 s each on 16 vCPUs (AMD EPYC, Intel Xeon)."]}